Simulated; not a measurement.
{"formula": "SrBi2Ta2O9", "space_group": "Cmc2_1", "property": "point defect", "of": {"defect": "Er on Bi's site"}, "method": {"name": "r²SCAN supercell at one k-point, searched from several starting structures in PBEsol, corrected for its size, and set against HSE06's band edges, with the energies of the states that are stable or nearly so from a larger supercell of 252 atoms, with the 4f electrons of Er held in the core, as many as Er³⁺ has", "program": "VASP 6.6.1, with our DFT code for the band edges and the permittivity, and pydefect 0.10.1 for the correction", "known_error": "This sort of defect wasn't checked systematically, but donors' levels deeper than 0.1 eV were 0.4 eV from measured ones on average, and anion vacancies' 0.6 eV; any level at which the 4f shell of Er gains or loses an electron is missing, and so is any charge that needs one; formation energies were 0.5 eV off for Schottky and Frenkel pairs, nearly all in halides, and a like calculation of neutral oxygen vacancies was 0.8 eV off; those tests had no larger supercell."}, "notes": ["Charges from +4 to −2 were calculated, in a supercell of 112 atoms whose images lie 11.1 Å apart. There, at one mean-value k-point, away from Γ, VASP relaxed 44 defect structures with PBEsol, and then, with r²SCAN, the best at each charge that the defect held. A relaxation stops, often at its first step in the second functional, once it is predicted to gain under 4 meV more in the first or 8 meV in the second, and that gain is counted. One that runs out of steps may have up to 50 meV left. The size correction (after Kumagai and Oba) uses a static permittivity of 66 to 86 by axis.", "The 4f electrons of Er are held in the core, so any band edge, level or trapping that they would bring is left out."], "values": {"host_band_gap_eV": 3.75, "stable_charges": [4, 0], "transition_levels": [{"charges": "+4/0", "above_valence_band_eV": 0.83, "below_conduction_band_eV": 2.92}], "formation_energy_with_fermi_level_at_valence_band_top_eV": {"+4": -2.61, "+3": -1.62, "+2": -0.8, "0": 0.72}, "formation_energy_with_fermi_level_in_mid_gap_eV": 0.72, "growth_for_these_energies": {"favours_the_defect": "most", "chemical_potentials_from_elements_at_0_K_eV": {"Er": -8.34, "Bi": -1.6}, "in_equilibrium_with": ["solid ErTaO₄ from the Materials Project", "solid Sr₂ErTaO₆ from the Materials Project"]}}, "structure": {"cell": {"a": 25.136, "b": 5.553, "c": 5.558}, "sites": [["Sr", "4a", 0, 0.2479, 0], ["Bi", "8b", 0.1999, 0.2819, 0.0865], ["Ta", "8b", 0.0833, 0.2521, 0.4971], ["O", "4a", 0, 0.2068, 0.4828], ["O", "8b", 0.0675, 0.491, 0.7453], ["O", "8b", 0.0836, 0.0132, 0.2252], ["O", "8b", 0.1567, 0.317, 0.4772], ["O", "8b", 0.2502, 0.0203, 0.2954]], "relaxed_in": "r²SCAN", "starting_structure": "a measured one from the Crystallography Open Database"}, "ground_state": {"method": "r²SCAN", "program": "our DFT code", "energy_above_hull_meV_per_atom": 0, "magnetic_order": "none"}, "notes_on_the_results": {"notes": ["Aligned by the mean electrostatic potential, HSE06's valence-band top lies 0.57 eV below r²SCAN's, and its conduction-band bottom 0.24 eV above r²SCAN's, whose gap is 2.93 eV with the supercell's settings. These values leave out spin–orbit coupling, which narrows the ground state's gap by 0.02 eV. Unless it is said below, a deep level stays put while those edges move, so its depth changes by that edge's shift.", "With r²SCAN, VASP also relaxed the states that are stable or nearly so in a larger supercell, of 252 atoms whose images lie 15.1 Å apart, and corrected them likewise. That changed their energies by +0.12 eV at +4, +0.05 eV at +3, 0.00 eV at +2 and 0.00 eV at 0. The results include those changes, while the structures, the relaxation that follows a capture and any other state's energy are the first cell's. Counting from the valence-band top, the first cell alone gave (+4/0) at 0.86 eV.", "The level (+4/0) takes more than one electron at once (negative U), and there the charge +3 lies 0.15 eV higher, +2 lies 0.14 eV higher and +1 lies 0.30 eV higher with its hole self-trapped (and its self-interaction taken out).", "At a charge of 0, it has 6 O at 2.16 to 2.45 Å, where Bi had 5 O at 2.16 to 2.55 Å. At a charge of +4, it has 7 O at 2.19 to 2.42 Å, where Bi had 5 O at 2.16 to 2.55 Å, and lies 1.0 Å off the site, and one O atom has moved 1.8 Å off its site.", "At a charge of +2 it or the atoms near it can rearrange, but the best such structure that was found misses being stable by 0.14 eV where it comes nearest: it has 6 O at 2.14 to 2.47 Å, where Bi had 6 O at 2.16 to 2.65 Å, and lies 0.3 Å off the site, and one O atom has moved 1.2 Å off its site.", "At a charge of +4 the defect can capture an electron from the conduction-band bottom, which frees 2.77 eV. Its luminescence isn't settled, since with the atoms held the charge of +3 didn't stay on the defect, so these numbers are only for information. The atoms then move, by 8.7 amu^½ Å in mass-weighted distance, and give 2.91 eV to phonons, which is more than that, so it gives off no light. Of that relaxation, 0.15 eV is the correction for the cell's size, mostly for the ions' polarisation beyond it. The motion and its forces are only those within the cell. By the forces that set off that motion, the phonons' mean energy is 9 meV, and so the Huang–Rhys factor is 316. The two states' parabolas cross 0.00 eV up, which is the classical barrier to capture without light. Any error in HSE06's gap passes into these energies. This capture is at the level (+4/+3), 0.98 eV above the valence-band top and 2.77 eV below the conduction-band bottom. That isn't among the levels above, since the state at a charge of +3 misses being stable by 0.15 eV where it comes nearest. In that state, with one unpaired electron and 77% of the atoms' spin on two O, it has 6 O at 2.18 to 2.45 Å, where Bi had 6 O at 2.16 to 2.65 Å, and lies 0.9 Å off the site, and one O atom has moved 1.4 Å off its site.", "With the Fermi level at the valence-band top, the formation energy is 0.19 eV at a charge of +1. By these runs that charge is never stable.", "O₂ is taken as no richer than at 1000 K and 1 bar, and all else is at 0 K. With the Fermi level less than 0.65 eV above the valence-band top its energy is below zero, so it would form until it had pushed the Fermi level back.", "By this method, but for the move of the valence-band top to HSE06's, the last hole at a charge of +4 is bound hardly more deeply, if at all, than one that traps itself in the perfect crystal, which gains 0.62 eV with its self-interaction avoided. So it may belong or pass to the host, and that charge may not be stable. An electron that might trap itself beside it wasn't sought. This Er has no valence electron left to give once the defect's charge is 0, so at +4 the further holes are on the host's atoms, some of which may have formed a new bond. Only the nearest neighbours are listed, so longer bonds may be left out. In such a compound of Bi and Ta, HSE06's gap may be too wide as well as too narrow, and the levels' depths err with it. The edges' error also passes into the formation energies of charged states, and of those with a shallow or localised carrier.", "The remaining notes are on the crystal's structure and ground state.", "Without spin–orbit coupling, a wide gap in r²SCAN of an oxide of Bi is typically within about 10% of the measured edge of absorption."]}, "run_times": {"this_property": ["Our DFT code, r²SCAN single point (28 atoms, 36 k-points): 13 s on 4 vCPUs (AMD EPYC).", "Our DFT code, HSE06 single point with band energies (28 atoms, 36 k-points, bands at 3 k-points): 3.7 min on 16 vCPUs (AMD EPYC).", "Our DFT code, r²SCAN single point with band energies (28 atoms, 72 k-points, bands at 4 k-points): 10 s on 16 vCPUs (AMD EPYC).", "Our DFT code, r²SCAN DFPT Γ-point phonons, permittivity and Born charges with their ground state (28 atoms, 48 k-points, further k-points of its own for the field's response): 2.9 min on 16 vCPUs (AMD EPYC).", "pydefect, finite-size charge corrections, 57 runs: 2 to 7 s each on 4 vCPUs, summing to 2.4 min.", "Its runs, timed or not, include those on the perfect crystal, and any on an element, but not those behind its hull of competing phases."]}}